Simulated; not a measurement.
{"material": "amorphous GaTbO₃ on monolayer WSe₂", "family": "amorphous insulators on monolayer channels", "design": {"channel": "WSe2", "host": "Ga", "guest": "Tb", "share": 0.5, "nitrogen": 0}, "what": "one periodic stack of amorphous GaTbO₃ and monolayer WSe₂, with two interfaces", "formula": "Ga26Tb26W12H8O82Se24", "method": "A stack is periodic, with one perfect trigonal prismatic sheet of 12 formula units between the two faces of a film of the insulator. The film was melted and quenched alone by the learned potential PET-MAD, with every mass set to 25 u, and four hydrogens on each face, which extra anions balance (two H₂O in an oxide). Restraints kept it within 21 Å, the anions apart, and each hydrogen on an anion near its face. That potential, with D3's dispersion, laid the sheet on the film and set the stack's height. Then r²SCAN+rVV10 relaxed its atoms for up to about eight steps at Γ, and r²SCAN at one other k-point lined up the sheet and the film's middle by the potentials at their atoms. The insulator's edges are medians over 6 cells of the glass alone, which PET-MAD quenched and r²SCAN relaxed. They are from PBE0 with 1/ε∞ of exact exchange, in one snapshot of PET-MAD's zero-point and 300 K vibrations. The sheet is cut from the 2H crystal, as r²SCAN+rVV10 relaxes that. Its edges are the free sheet's in HSE06, each moved as spin–orbit coupling moves r²SCAN's. The code is our DFT code, but for the crystal, the spin–orbit shifts and the glass's ε∞, which are VASP's.", "check_against_measurements": {"summary": "This method failed its check, against 20 barriers for holes by photoemission on MoS₂ and WS₂ of one or more layers. A change of insulator was 1.31 eV off (root mean square), where 0.5 was allowed and predicting no change gives 1.28. The values were 1.0 eV off, and the worst, one each of TiO₂ and ZnO, 2.5 eV. Three changes of channel on silica were 0.95 eV off, against 0.57. Six conduction edges by internal photoemission were from 0.4 eV too low to 1.4 eV too high. These figures are from before hydrogen was tethered to the anions in the melt. The channel's gap, which the barrier for electrons subtracts, is unchecked, as are the density, the permittivity and the bonds.", "properties": {}}, "known_limit": "Where our DFT code holds a lanthanide's 4f shell in the core, it uses pslibrary's PAW files with an added f projector. That projector was set by agreement with VASP, so a repeat in VASP isn't wholly independent.", "caveats": ["The barriers rest on the dipoles of the film's faces, which the potential and the assumed amount of hydrogen set, and the standard errors leave that out. The potential feels no long-range field, and nothing keeps a film unpolarised. So a stack's barriers are for the film's middle, between faces whose own can differ by 2 eV. An insulator that is grown on a sheet may meet it quite differently, and its screening of the sheet's gap isn't included.", "A stack has a gap if r²SCAN gives it over 0.3 eV at its one k-point. The others are averaged in, and the mean is unsound if they are the majority.", "The learned potential treated Tb as Y. DFT has Tb with its 4f shell in the core, so the edges leave out any 4f levels.", "By our own rule, a cell is partly crystallised if its cations' strongest Bragg peak is over half a perfect crystal's. Glassy ones have 0.15 to 0.4 of it, and some lie between.", "The hybrid's gaps of these glasses can miss those of real films by about 2 eV either way. Silica's is 9.9 eV against a measured 8.9 (Afanas'ev and Stesmans, 2000).", "The quick quench leaves defects in some films, such as molecules of water, or silicon with under four anions."], "this_stack": {"electron_barrier_ev": 1.403, "hole_barrier_ev": 2.029, "r2scan_gap_at_one_k_point_ev": 2.264}, "mean_of_all_stacks": {"electron_barrier_ev": 1.194, "hole_barrier_ev": 2.238, "percent_with_a_gap": 100.0}, "partly_crystallised": false, "strongest_bragg_peak_of_the_cations": 0.162, "closest_pair_across_without_hydrogen": {"atoms": "Se–O", "angstrom": 3.11}, "hydrogens_on_no_anion": 0, "oxygens_with_two_or_more_hydrogens": 0, "quench_ps": 14.7, "structure_from_learned_potential": {"lattice_angstrom": [[11.424, 0.0, 0.0], [-5.712, 9.894, 0.0], [0.0, 0.0, 24.706]], "sites_fractional": [["W", 0.1776, 0.6947, 0.0595], ["Se", 0.8418, 0.3582, 0.9924], ["Se", 0.8433, 0.3593, 0.1273], ["W", 0.345, 0.0263, 0.0614], ["Se", 0.0089, 0.6931, 0.9928], ["Se", 0.0102, 0.692, 0.1273], ["W", 0.1803, 0.1941, 0.061], ["Se", 0.843, 0.8585, 0.9933], ["Se", 0.8418, 0.8572, 0.1279], ["W", 0.3458, 0.5266, 0.059], ["Se", 0.0102, 0.1895, 0.9952], ["Se", 0.0111, 0.196, 0.1256], ["W", 0.5102, 0.8597, 0.0603], ["Se", 0.1779, 0.5277, 0.9921], ["Se", 0.1797, 0.5282, 0.1252], ["W", 0.5099, 0.3584, 0.0608], ["Se", 0.1787, 0.0267, 0.9948], ["Se", 0.1764, 0.0261, 0.1285], ["W", 0.6767, 0.6918, 0.0603], ["Se", 0.345, 0.358, 0.9925], ["Se", 0.3448, 0.3621, 0.1278], ["W", 0.8406, 0.0232, 0.061], ["Se", 0.513, 0.6945, 0.9922], ["Se", 0.51, 0.6919, 0.1272], ["W", 0.6761, 0.1919, 0.0607], ["Se", 0.3447, 0.8614, 0.9928], ["Se", 0.3433, 0.858, 0.1279], ["W", 0.8427, 0.525, 0.0602], ["Se", 0.5103, 0.1923, 0.9934], ["Se", 0.5106, 0.1929, 0.1287], ["W", 0.0095, 0.8591, 0.0609], ["Se", 0.6758, 0.5238, 0.9937], ["Se", 0.6767, 0.5258, 0.1278], ["W", 0.0097, 0.3614, 0.0592], ["Se", 0.6771, 0.0263, 0.993], ["Se", 0.6755, 0.0249, 0.1283], ["O", 0.2845, 0.0355, 0.2679], ["Ga", 0.1711, 0.8482, 0.7289], ["Tb", 0.3458, 0.4481, 0.3174], ["O", 0.5297, 0.7746, 0.5834], ["Tb", 0.4713, 0.903, 0.4201], ["Ga", 0.7804, 0.0067, 0.4037], ["Ga", 0.5961, 0.1483, 0.5078], ["Tb", 0.9186, 0.7105, 0.8339], ["Ga", 0.785, 0.9719, 0.2769], ["Ga", 0.3986, 0.5944, 0.7493], ["O", 0.8413, 0.6721, 0.6648], ["O", 0.5414, 0.2972, 0.7582], ["O", 0.1574, 0.7309, 0.2597], ["O", 0.6355, 0.0156, 0.3604], ["O", 0.53, 0.5493, 0.7688], ["O", 0.841, 0.547, 0.2551], ["O", 0.8076, 0.1264, 0.736], ["O", 0.4656, 0.0859, 0.6226], ["Tb", 0.4665, 0.2824, 0.4456], ["O", 0.0715, 0.2355, 0.5705], ["O", 0.5394, 0.2664, 0.5319], ["O", 0.5844, 0.8992, 0.6838], ["O", 0.3885, 0.5699, 0.6754], ["O", 0.2833, 0.8748, 0.3609], ["Ga", 0.4546, 0.7417, 0.6515], ["O", 0.1217, 0.5221, 0.3389], ["O", 0.0521, 0.6214, 0.8315], ["O", 0.4042, 0.195, 0.3628], ["O", 0.9354, 0.6652, 0.3538], ["Tb", 0.6825, 0.7864, 0.5212], ["O", 0.6479, 0.8227, 0.2491], ["O", 0.8922, 0.1991, 0.4033], ["O", 0.5626, 0.3879, 0.8646], ["Tb", 0.713, 0.4637, 0.3361], ["Ga", 0.9875, 0.6997, 0.2827], ["Ga", 0.6229, 0.1009, 0.2998], ["Ga", 0.4956, 0.7729, 0.2867], ["O", 0.8702, 0.4373, 0.696], ["O", 0.0406, 0.9091, 0.879], ["O", 0.3559, 0.9759, 0.743], ["Tb", 0.6859, 0.5237, 0.7238], ["O", 0.9809, 0.3761, 0.7847], ["Tb", 0.5698, 0.9775, 0.7642], ["O", 0.0352, 0.7708, 0.4586], ["Ga", 0.2758, 0.0237, 0.3852], ["Tb", 0.6215, 0.7257, 0.8289], ["O", 0.9278, 0.0081, 0.4461], ["O", 0.3274, 0.2858, 0.2651], ["O", 0.1316, 0.3972, 0.4629], ["Tb", 0.0788, 0.57, 0.6424], ["Tb", 0.1039, 0.6314, 0.4088], ["O", 0.639, 0.869, 0.4446], ["O", 0.8033, 0.9525, 0.5776], ["Ga", 0.1957, 0.1819, 0.5526], ["O", 0.1489, 0.8904, 0.6573], ["Tb", 0.9508, 0.3063, 0.3194], ["O", 0.0383, 0.4271, 0.2395], ["O", 0.3812, 0.5323, 0.8684], ["Tb", 0.9588, 0.8607, 0.6149], ["O", 0.7592, 0.7161, 0.4485], ["Tb", 0.3891, 0.3615, 0.8158], ["O", 0.4505, 0.7519, 0.7846], ["O", 0.8044, 0.3456, 0.3577], ["Tb", 0.5639, 0.6372, 0.4049], ["Ga", 0.9276, 0.1129, 0.6102], ["O", 0.0623, 0.8887, 0.7716], ["O", 0.3483, 0.6103, 0.2583], ["O", 0.7871, 0.6764, 0.5579], ["Ga", 0.1201, 0.0317, 0.8215], ["O", 0.7856, 0.1358, 0.2704], ["O", 0.3111, 0.7694, 0.6378], ["Tb", 0.127, 0.0971, 0.2849], ["O", 0.7822, 0.2251, 0.5061], ["O", 0.9469, 0.0477, 0.2347], ["Ga", 0.1804, 0.5822, 0.2704], ["O", 0.9762, 0.0313, 0.6639], ["Ga", 0.3013, 0.9252, 0.6189], ["O", 0.6693, 0.1775, 0.8233], ["Tb", 0.0907, 0.2011, 0.42], ["O", 0.5924, 0.1707, 0.4339], ["Ga", 0.7804, 0.5449, 0.6089], ["O", 0.301, 0.1361, 0.825], ["Tb", 0.6308, 0.0052, 0.6035], ["O", 0.0659, 0.3754, 0.6703], ["O", 0.5964, 0.2446, 0.2821], ["O", 0.5651, 0.5327, 0.3282], ["O", 0.8362, 0.9396, 0.3435], ["O", 0.8217, 0.1899, 0.6256], ["O", 0.4587, 0.6065, 0.4924], ["O", 0.3708, 0.4254, 0.406], ["O", 0.7944, 0.4983, 0.7937], ["O", 0.1229, 0.0298, 0.3701], ["O", 0.46, 0.7221, 0.3578], ["O", 0.6601, 0.4559, 0.426], ["O", 0.1707, 0.5403, 0.5694], ["O", 0.6165, 0.4145, 0.6375], ["O", 0.9082, 0.5172, 0.5751], ["Ga", 0.3721, 0.1428, 0.7525], ["O", 0.2878, 0.7288, 0.4539], ["Tb", 0.1611, 0.5076, 0.8357], ["O", 0.2916, 0.2357, 0.7284], ["Ga", 0.6458, 0.3237, 0.8214], ["O", 0.228, 0.8404, 0.5535], ["Ga", 0.8875, 0.2826, 0.6948], ["Ga", 0.9604, 0.5197, 0.7641], ["Tb", 0.8275, 0.582, 0.4849], ["O", 0.519, 0.9685, 0.5235], ["O", 0.7155, 0.943, 0.8122], ["O", 0.9938, 0.8589, 0.2652], ["Ga", 0.3027, 0.8924, 0.2854], ["O", 0.2728, 0.2666, 0.4881], ["Ga", 0.4242, 0.2077, 0.2868], ["Ga", 0.4859, 0.2571, 0.6039], ["Ga", 0.7916, 0.2842, 0.4288], ["Ga", 0.3084, 0.4498, 0.473], ["O", 0.1069, 0.6658, 0.725], ["O", 0.1192, 0.261, 0.3319], ["Tb", 0.2356, 0.3402, 0.6739], ["Ga", 0.1687, 0.9086, 0.5011], ["O", 0.0077, 0.0968, 0.8054], ["O", 0.0362, 0.3259, 0.883], ["O", 0.2515, 0.4408, 0.7723], ["Tb", 0.932, 0.8486, 0.3978], ["Tb", 0.9917, 0.3809, 0.5298], ["O", 0.3087, 0.0323, 0.4579], ["Tb", 0.336, 0.7222, 0.5377], ["O", 0.7854, 0.7485, 0.7745], ["O", 0.1053, 0.9951, 0.5478], ["O", 0.9288, 0.4685, 0.4559], ["O", 0.7304, 0.6523, 0.8821], ["Tb", 0.8746, 0.9591, 0.7449], ["O", 0.4734, 0.9284, 0.2709], ["O", 0.3225, 0.2573, 0.6075], ["Tb", 0.8684, 0.1822, 0.8249], ["H", 0.9396, 0.1074, 0.209], ["H", 0.9283, 0.8465, 0.2378], ["H", 0.8535, 0.4985, 0.226], ["H", 0.0451, 0.4107, 0.2018], ["H", 0.0761, 0.9417, 0.9147], ["H", 0.0567, 0.2993, 0.9171], ["H", 0.6702, 0.551, 0.8807], ["H", 0.3969, 0.5293, 0.9067]]}, "structure_after_r2scan": {"lattice_angstrom": [[11.424, 0.0, 0.0], [-5.712, 9.894, 0.0], [0.0, 0.0, 24.706]], "sites_fractional": [["W", 0.1325, 0.7172, 0.0617], ["Se", 0.7973, 0.3814, 0.9941], ["Se", 0.798, 0.3821, 0.1297], ["W", 0.3002, 0.0486, 0.0632], ["Se", 0.9643, 0.7149, 0.9945], ["Se", 0.9648, 0.715, 0.1297], ["W", 0.1325, 0.2166, 0.0634], ["Se", 0.7974, 0.8805, 0.9942], ["Se", 0.7952, 0.8773, 0.1298], ["W", 0.2996, 0.5489, 0.0619], ["Se", 0.9621, 0.2124, 0.9962], ["Se", 0.9633, 0.2151, 0.1289], ["W", 0.4646, 0.8816, 0.0624], ["Se", 0.1323, 0.5495, 0.9941], ["Se", 0.1345, 0.5522, 0.1283], ["W", 0.4647, 0.3806, 0.0633], ["Se", 0.1332, 0.0509, 0.997], ["Se", 0.132, 0.0481, 0.1304], ["W", 0.6308, 0.7133, 0.062], ["Se", 0.2991, 0.3808, 0.9953], ["Se", 0.2989, 0.3837, 0.131], ["W", 0.7952, 0.0449, 0.0628], ["Se", 0.4655, 0.7158, 0.9943], ["Se", 0.4653, 0.7147, 0.13], ["W", 0.6315, 0.2146, 0.0626], ["Se", 0.2993, 0.8834, 0.9943], ["Se", 0.2986, 0.8812, 0.1305], ["W", 0.7973, 0.548, 0.062], ["Se", 0.4653, 0.215, 0.9949], ["Se", 0.4659, 0.2148, 0.1311], ["W", 0.9637, 0.8811, 0.0625], ["Se", 0.6292, 0.5454, 0.9948], ["Se", 0.6317, 0.5482, 0.1306], ["W", 0.9646, 0.3833, 0.0618], ["Se", 0.6313, 0.048, 0.9947], ["Se", 0.63, 0.047, 0.1307], ["O", 0.2633, 0.0162, 0.2682], ["Ga", 0.2119, 0.8542, 0.7275], ["Tb", 0.3334, 0.4411, 0.3179], ["O", 0.5599, 0.7874, 0.5758], ["Tb", 0.4588, 0.9081, 0.4253], ["Ga", 0.7601, 0.9899, 0.4016], ["Ga", 0.5827, 0.1403, 0.5126], ["Tb", 0.9655, 0.7174, 0.8348], ["Ga", 0.7719, 0.9618, 0.2752], ["Ga", 0.4523, 0.6089, 0.7445], ["O", 0.8774, 0.6656, 0.6593], ["O", 0.5872, 0.3005, 0.7585], ["O", 0.1424, 0.7154, 0.2588], ["O", 0.6176, 0.0008, 0.3588], ["O", 0.5779, 0.5566, 0.7642], ["O", 0.8304, 0.5392, 0.2537], ["O", 0.8565, 0.1314, 0.7394], ["O", 0.4796, 0.088, 0.6146], ["Tb", 0.455, 0.2721, 0.4434], ["O", 0.0713, 0.2239, 0.5627], ["O", 0.5353, 0.2705, 0.5288], ["O", 0.614, 0.9131, 0.6794], ["O", 0.4335, 0.5858, 0.6709], ["O", 0.2638, 0.8554, 0.36], ["Ga", 0.4912, 0.756, 0.6454], ["O", 0.1089, 0.5054, 0.3357], ["O", 0.1002, 0.6285, 0.8315], ["O", 0.399, 0.1732, 0.361], ["O", 0.9184, 0.6302, 0.3579], ["Tb", 0.7257, 0.8139, 0.5143], ["O", 0.637, 0.8078, 0.25], ["O", 0.8725, 0.1813, 0.4078], ["O", 0.6066, 0.3969, 0.8641], ["Tb", 0.6938, 0.4456, 0.3329], ["Ga", 0.9776, 0.6765, 0.2882], ["Ga", 0.6124, 0.0942, 0.299], ["Ga", 0.4797, 0.7588, 0.2845], ["O", 0.9005, 0.4382, 0.6998], ["O", 0.0939, 0.9151, 0.8813], ["O", 0.3973, 0.9802, 0.7411], ["Tb", 0.7341, 0.5206, 0.7228], ["O", 0.0287, 0.3826, 0.785], ["Tb", 0.6175, 0.9849, 0.7627], ["O", 0.0301, 0.755, 0.4557], ["Ga", 0.2641, 0.0071, 0.3854], ["Tb", 0.6679, 0.7287, 0.8275], ["O", 0.8961, 0.9754, 0.4491], ["O", 0.3085, 0.2695, 0.2667], ["O", 0.1173, 0.3909, 0.4573], ["Tb", 0.0914, 0.5749, 0.6385], ["Tb", 0.0994, 0.6021, 0.412], ["O", 0.6192, 0.8514, 0.4417], ["O", 0.8318, 0.9553, 0.5805], ["Ga", 0.2021, 0.1765, 0.5521], ["O", 0.1785, 0.8942, 0.6575], ["Tb", 0.94, 0.2867, 0.319], ["O", 0.0196, 0.4083, 0.2391], ["O", 0.4322, 0.5421, 0.8659], ["Tb", 0.9862, 0.8625, 0.6135], ["O", 0.7503, 0.6991, 0.4424], ["Tb", 0.4356, 0.369, 0.8122], ["O", 0.4988, 0.7598, 0.7834], ["O", 0.7754, 0.31, 0.3498], ["Tb", 0.5456, 0.6258, 0.4069], ["Ga", 0.952, 0.1143, 0.6146], ["O", 0.1081, 0.8976, 0.7729], ["O", 0.334, 0.5981, 0.2524], ["O", 0.8003, 0.6777, 0.5537], ["Ga", 0.1715, 0.0385, 0.8237], ["O", 0.7715, 0.1228, 0.2672], ["O", 0.3373, 0.7685, 0.6315], ["Tb", 0.1112, 0.0839, 0.2904], ["O", 0.7567, 0.1865, 0.5297], ["O", 0.9379, 0.0326, 0.2349], ["Ga", 0.1665, 0.5661, 0.2666], ["O", 0.0134, 0.0362, 0.6643], ["Ga", 0.3203, 0.9204, 0.613], ["O", 0.7157, 0.1834, 0.8255], ["Tb", 0.068, 0.1768, 0.4254], ["O", 0.5921, 0.1614, 0.4379], ["Ga", 0.7897, 0.5447, 0.6032], ["O", 0.3515, 0.144, 0.8244], ["Tb", 0.6604, 0.0196, 0.5958], ["O", 0.1013, 0.3858, 0.6699], ["O", 0.5778, 0.2297, 0.2759], ["O", 0.5508, 0.5182, 0.3274], ["O", 0.8384, 0.9474, 0.3419], ["O", 0.851, 0.1933, 0.6318], ["O", 0.4399, 0.5866, 0.4914], ["O", 0.3617, 0.4099, 0.405], ["O", 0.8397, 0.5028, 0.7972], ["O", 0.1141, 0.0217, 0.3776], ["O", 0.4346, 0.6886, 0.3525], ["O", 0.6523, 0.4364, 0.422], ["O", 0.1677, 0.5277, 0.5656], ["O", 0.6324, 0.4138, 0.6364], ["O", 0.9094, 0.5042, 0.5705], ["Ga", 0.4161, 0.1477, 0.7509], ["O", 0.2835, 0.7201, 0.454], ["Tb", 0.2146, 0.52, 0.8326], ["O", 0.3388, 0.2448, 0.7275], ["Ga", 0.6898, 0.328, 0.823], ["O", 0.2126, 0.8143, 0.5553], ["Ga", 0.9268, 0.2881, 0.698], ["Ga", 0.0038, 0.5248, 0.7659], ["Tb", 0.8203, 0.5681, 0.4806], ["O", 0.498, 0.9551, 0.5202], ["O", 0.7646, 0.9473, 0.8121], ["O", 0.9689, 0.8353, 0.2846], ["Ga", 0.2892, 0.8771, 0.2854], ["O", 0.2606, 0.2524, 0.4849], ["Ga", 0.4058, 0.1895, 0.2845], ["Ga", 0.495, 0.2604, 0.6027], ["Ga", 0.7735, 0.2722, 0.4219], ["Ga", 0.2911, 0.4333, 0.4705], ["O", 0.1406, 0.6702, 0.7238], ["O", 0.1062, 0.2458, 0.3374], ["Tb", 0.2752, 0.3574, 0.6769], ["Ga", 0.1682, 0.8869, 0.4993], ["O", 0.0588, 0.1051, 0.8099], ["O", 0.0968, 0.3389, 0.8835], ["O", 0.3019, 0.4539, 0.7672], ["Tb", 0.9207, 0.8278, 0.3913], ["Tb", 0.9767, 0.3598, 0.5319], ["O", 0.3117, 0.0128, 0.4565], ["Tb", 0.3479, 0.7079, 0.5362], ["O", 0.8337, 0.7511, 0.7745], ["O", 0.118, 0.9901, 0.5438], ["O", 0.9039, 0.4339, 0.4551], ["O", 0.7779, 0.6615, 0.8847], ["Tb", 0.9281, 0.9669, 0.748], ["O", 0.4595, 0.9146, 0.2696], ["O", 0.3306, 0.2586, 0.6058], ["Tb", 0.9162, 0.1889, 0.8275], ["H", 0.935, 0.0915, 0.2074], ["H", 0.9044, 0.8245, 0.257], ["H", 0.8459, 0.4842, 0.2282], ["H", 0.0142, 0.3772, 0.2025], ["H", 0.0887, 0.9548, 0.9149], ["H", 0.1339, 0.3143, 0.9133], ["H", 0.7179, 0.5604, 0.8829], ["H", 0.4489, 0.5355, 0.9038]]}, "definitions": "The barrier for holes is the channel's valence edge less the insulator's, and that for electrons is the insulator's conduction edge less the channel's. By our own rule, the glass's valence edge passes over one filled level for every 20 anions, which in oxides usually puts it 0.2 to 0.7 eV under the highest, and with nitrogen can put it further. Its conduction edge passes over up to as many empty levels that are spread over fewer than ten atoms.", "run_times": ["r²SCAN and HSE06 on the channel in our DFT code, 2 runs (3 to 12 atoms): 24 to 45 s each on 16 vCPUs (AMD EPYC, Intel Xeon).", "melt, quench and vibrations of the glass with PET-MAD, 6 runs (110 atoms): 2,431 to 2,535 s each on 4 vCPUs (AMD EPYC).", "r²SCAN relaxation of the glass in our DFT code, 6 runs (110 atoms): 120 to 667 s each on 16 vCPUs (AMD EPYC).", "levels of the glass in our DFT code, once with HSE06 and twice with dielectric-dependent PBE0, 6 runs (110 atoms): 600 to 714 s each on 16 vCPUs (AMD EPYC, Intel Xeon).", "melt and quench of the film with PET-MAD, 16 runs (142 atoms): 2,154 to 3,027 s each on 4 vCPUs (AMD EPYC).", "relaxation of the sheet on the film with PET-MAD and D3, 16 runs (178 atoms): 396 to 761 s each on 4 vCPUs (AMD EPYC).", "r²SCAN+rVV10 relaxation of the stack in our DFT code, 15 runs (178 atoms): 100 to 294 s each on 16 vCPUs (AMD EPYC, Intel Xeon).", "r²SCAN+rVV10 relaxation of the stack in our DFT code, with no result as it stopped with an error, 2 runs: 269 to 291 s each on 16 vCPUs (AMD EPYC)."]}